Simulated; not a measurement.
{"formula": "Ba2AgSb3", "space_group": "Fmmm", "property": "band gap", "method": {"name": "HSE06, without phonons or spin–orbit coupling, but for the values that name the coupling", "program": "dft", "known_error": "In our tests HSE06 closed several narrow gaps, of up to 0.3 eV, and an optical one of 0.75 eV. A zero can also be false where the real crystal has a lower symmetry."}, "values": {"band_gap_eV": 0.0, "band_gap_with_spin_orbit_eV": 0.0}, "structure": {"cell": {"a": 9.654, "b": 10.48, "c": 16.171}, "sites": [["Ba", "8f", 0.25, 0.25, 0.25], ["Ba", "8g", 0.2414, 0, 0], ["Ag", "8i", 0, 0, 0.325], ["Sb", "8i", 0, 0, 0.159], ["Sb", "16m", 0, 0.2203, 0.4114]], "relaxed_in": "r²SCAN+rVV10", "starting_structure": "a guess, made by putting other elements into a known structure and scaling its cell"}, "ground_state": {"method": "r²SCAN+rVV10", "program": "dft", "energy_above_hull_meV_per_atom": 94, "band_gap_eV": 0.0, "band_gap_with_spin_orbit_eV": 0.0, "magnetic_order": "none"}, "notes_on_the_results": {"notes": ["When HSE06 is made self-consistent with spin–orbit coupling, there is still no gap."]}, "run_times": {"this_property": ["HSE06 single point with band energies (12 atoms, 45 k-points, bands at 11 k-points): 54 s on 16 vCPUs (Intel Xeon).", "r²SCAN+SOC single point with band energies (12 atoms, 75 k-points, with a search for the band edges over many further k-points): 32 s on 16 vCPUs (AMD EPYC).", "HSE06+SOC single point with band energies (12 atoms, 45 k-points, bands at 3 k-points): 6.0 min on 32 vCPUs (Intel Xeon).", "r²SCAN single point, 2 runs (12 atoms): 13 s (32 k-points) and 46 s (200 k-points) on 4 vCPUs (Intel Xeon).", "r²SCAN single point with band energies, 3 runs (12 atoms, 128 k-points): from 13 s (bands at 33 k-points) to 28 s (bands at 102 k-points) on 16 vCPUs (Intel Xeon), summing to 57 s.", "Together these used 3.9 vCPU-hours."]}}